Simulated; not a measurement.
{"formula": "RaAlSi5O2N7", "space_group": "P1", "property": "spin–orbit splittings at the band edges", "method": {"name": "r²SCAN with spin–orbit coupling", "program": "dft", "known_error": "In our tests on 11 semiconductors with no atom heavier than tellurium, r²SCAN's split-off energies were typically 5% under the measured ones (in Carrier and Wei, arXiv:cond-mat/0403409), while its gaps are usually too narrow, and its spin splittings have had only one test against measurement (Sakano et al., arXiv:1205.3005)."}, "notes": ["The bands, and so the gap, were made self-consistent with spin–orbit coupling, with no atom moved.", "Coordinates of k are in the reciprocal axes of the conventional cell.", "The remaining notes are on the crystal's structure and ground state.", "Nearly all the compounds of Ra from which the hull is built are copies of like elements' compounds, so a missing competing phase is likelier than usual.", "The gap in r²SCAN is typically 20 to 30% too narrow, by our tests."], "structure": {"cell": {"a": 4.906, "b": 6.788, "c": 6.842, "alpha": 74.27, "beta": 69.6, "gamma": 69.08}, "sites": [["Ra", "1a", 0, 0, 0], ["Al", "1a", 0.6393, 0.5159, 0.153], ["Si", "1a", 0.1379, 0.3196, 0.3404], ["Si", "1a", 0.3053, 0.8423, 0.4824], ["Si", "1a", 0.3211, 0.4484, 0.8602], ["Si", "1a", 0.6323, 0.1279, 0.5418], ["Si", "1a", 0.8088, 0.6413, 0.6639], ["O", "1a", 0.4378, 0.7595, 0.2537], ["O", "1a", 0.8899, 0.485, 0.4967], ["N", "1a", 0.0321, 0.085, 0.4559], ["N", "1a", 0.056, 0.4328, 0.1046], ["N", "1a", 0.1322, 0.6682, 0.6884], ["N", "1a", 0.457, 0.2097, 0.7773], ["N", "1a", 0.5028, 0.2871, 0.3276], ["N", "1a", 0.5885, 0.5396, 0.8933], ["N", "1a", 0.5891, 0.8788, 0.5536]], "relaxed_in": "r²SCAN", "starting_structure": "a guess, made by putting other elements into another crystal's structure, with its cell estimated from like compounds, by learned potentials and a fit to DFT's volumes"}, "values": {"r²SCAN_gap_without_the_coupling_eV": 4.37, "r²SCAN_gap_with_the_coupling_eV": 4.37, "valence_top_at": "zone-boundary point k = (0, 0.5, 0.5)", "conduction_bottom_at": "near k = (0, 0.01, 0.01)", "valence_spin_splitting_meV": 0, "valence_spin_splitting_coefficient_α_eV_Å": "under 0.05", "conduction_spin_splitting_meV": 2, "conduction_spin_splitting_coefficient_α_eV_Å": 0.13}, "ground_state": {"method": "r²SCAN", "program": "dft", "energy_above_hull_meV_per_atom": 0, "magnetic_order": "none"}, "notes_on_the_results": {"notes": ["Without the coupling, neither edge is a threefold level that lies clear of the other bands, so no split-off energy is given.", "Spins at the valence edge: the band's two branches lie within 1 meV of each other. Near the zone-boundary point k = (0, 0.5, 0.5) they have no splitting that is linear in k, or one with a coefficient under 0.05 eV Å. The fit gives about 0.020, which is too small to be resolved here.", "Spins at the conduction edge: the band's two branches lie 1.6 meV apart. The edge lies 0.007 Å⁻¹ from Γ, where time reversal makes them meet, and under 1 meV lower than the band there. Near Γ they part by 2αk, with a linear coefficient α of 0.13 eV Å roughly along [3 −2 −2], 0.10 roughly along [3 −2 3], and next to nothing at right angles to both. The spins circle round the point at right angles to k, in Rashba's pattern. Their component along any one axis makes up at most 60% of their squared length, with each direction of k weighted by its splitting squared. Rashba's pattern makes up 99% of the spins' squared length, with the same weights."]}, "run_times": {"this_property": ["r²SCAN+SOC single point with band energies (16 atoms, 60 k-points, with a search for the band edges over many further k-points): 3.1 min on 16 vCPUs (Intel Xeon)."]}}